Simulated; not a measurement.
{"formula": "CuBSe2", "space_group": "I-42d", "property": "point defect", "of": {"defect": "Co on Cu's site"}, "method": {"name": "r²SCAN supercell at one k-point, searched from several starting structures in PBEsol, corrected for its size, and set against HSE06's band edges", "program": "VASP 6.6.1, with our DFT code for the band edges and the permittivity, and pydefect 0.10.1 for the correction", "known_error": "Twenty-nine levels of Ti to Cu, nearly all in tetrahedral semiconductors, were 0.2 eV from measured ones on average, but both in gaps of over 3.5 eV were 0.8 too high; formation energies were 0.5 eV off for Schottky and Frenkel pairs, nearly all in halides, and a like calculation of neutral oxygen vacancies was 0.8 eV off."}, "notes": ["Where Co has a partly filled d or f shell, its levels are less sure, since r²SCAN misplaces such a shell.", "The remaining notes are on the crystal's structure and ground state.", "r²SCAN puts Cu's and Ag's filled d levels too high, so such a compound's gap is typically 0.6 to 1.1 eV too narrow, and can close."], "caution": "Some of these results are doubtful; see the notes after them.", "values": {"host_band_gap_eV": 2.39, "stable_charges": [1, 0, -1], "transition_levels": [{"charges": "+1/0", "above_valence_band_eV": 0.57, "below_conduction_band_eV": 1.82}, {"charges": "0/-1", "above_valence_band_eV": 2.37, "below_conduction_band_eV": 0.03}], "formation_energy_with_fermi_level_at_valence_band_top_eV": {"+1": 0.35, "0": 0.92, "-1": 3.29, "-2": 6.02}, "formation_energy_with_fermi_level_in_mid_gap_eV": 0.92, "growth_for_these_energies": {"favours_the_defect": "most", "chemical_potentials_from_elements_at_0_K_eV": {"Co": -0.58, "Cu": -0.13}, "in_equilibrium_with": ["the phases into which the crystal would decompose, in its place", "solid BSe from our own calculations", "solid B₇Se₃ from our own calculations", "solid CuCo₂Se₄ (structure by analogy)"]}, "unpaired_electrons": {"+1": 3, "0": 2, "-1": 1}, "capture_of_a_carrier": {"charge_before": 1, "captures": "electron", "zero_phonon_line_eV": 1.82, "relaxation_energy_eV": 0.18, "mean_phonon_energy_meV": 33, "huang_rhys_factor": 5.5, "classical_barrier_to_nonradiative_capture_eV": 3.68, "emission_peak_if_radiative_eV": 1.64, "emission_width_at_300_K_eV": 0.24}}, "structure": {"cell": {"a": 5.287, "c": 9.67}, "sites": [["Cu", "4a", 0, 0, 0], ["B", "4b", 0, 0, 0.5], ["Se", "8d", 0.2963, 0.25, 0.125]], "relaxed_in": "r²SCAN", "starting_structure": "a calculated one from the Materials Project"}, "ground_state": {"method": "r²SCAN", "program": "our DFT code", "energy_above_hull_meV_per_atom": 42, "magnetic_order": "none"}, "notes_on_the_results": {"notes": ["Charges from +4 to −2 were calculated, in a supercell of 48 atoms whose images lie 9.7 Å apart. There, at one mean-value k-point, away from Γ, VASP relaxed 32 defect structures with PBEsol, and then, with r²SCAN, the best at each charge that the defect held. A relaxation stops, often at its first step in the second functional, once it is predicted to gain under 4 meV more in the first or 8 meV in the second, and that gain is counted. One that runs out of steps may have up to 50 meV left. The size correction (after Kumagai and Oba) uses a static permittivity of 9.9.", "Aligned by the mean electrostatic potential, HSE06's valence-band top lies 0.58 eV below r²SCAN's, and its conduction-band bottom 0.10 eV above r²SCAN's, whose gap is 1.72 eV with the supercell's settings. Unless it is said below, a deep level stays put while those edges move, so its depth changes by that edge's shift.", "At a charge of +1, with three unpaired electrons and 82% of the atoms' spin on one Co, it has 4 Se at 2.39 Å, where Cu had 4 Se at 2.38 Å. At a charge of 0, with two unpaired electrons and 93% of the atoms' spin on one Co, it has 4 Se at 2.35 to 2.44 Å, where Cu had 4 Se at 2.38 Å. At a charge of −1, with one unpaired electron and 91% of the atoms' spin on one Co, it has 4 Se at 2.31 Å, where Cu had 4 Se at 2.38 Å.", "These energies put the crystal 42 meV per atom above its competing phases of other formulas, so it is taken as level with them, which narrows the chemical potentials' range or fixes them.", "At a charge of +1 the defect can capture an electron from the conduction-band bottom, which frees 1.82 eV. The atoms then move, by 2.5 amu^½ Å in mass-weighted distance, and give 0.18 eV to phonons, so the emission peaks at 1.64 eV. Of that relaxation, 0.02 eV is the correction for the cell's size, mostly for the ions' polarisation beyond it. The motion and its forces are only those within the cell. By the forces that set off that motion, the phonons' mean energy is 33 meV, and so the Huang–Rhys factor is 5.5. That makes the band 0.18 eV wide at half its height in the cold, and 0.24 eV at 300 K. The two states' parabolas cross 3.7 eV up, which is the classical barrier to capture without light. Any error in HSE06's gap passes into these energies. Stiff modes rule the phonons' mean energy, so the Huang–Rhys factor is a lower bound. This isn't the light of a transition within Co's own d or f shells, which wasn't calculated. In our tests in GaN, this method's emission peaks were 0.15 to 0.9 eV too low.", "With the Fermi level at the valence-band top, the formation energy is 1.64 eV at a charge of +2. By these runs that charge is never stable, and in a larger cell the defect may not keep it.", "At a charge of −2, where it isn't stable, the last carriers may be the band's own, which only so small a cell holds near the defect. The level (+1/0) lies inside r²SCAN's own valence band, and would leave the gap if it moved with that edge to HSE06's. The level (0/−1) lies inside r²SCAN's own conduction band, and would leave the gap if it moved with that edge to HSE06's. The level (0/−1) lies so near the conduction-band bottom that the charge −1 may not be stable. Only the nearest neighbours are listed, so longer bonds may be left out."]}, "run_times": {"this_property": ["Our DFT code, r²SCAN single point (8 atoms, 75 k-points): 4 s on 4 vCPUs (AMD EPYC).", "Our DFT code, HSE06 single point with band energies (8 atoms, 75 k-points, bands at 2 k-points): 17 s on 16 vCPUs (AMD EPYC).", "Our DFT code, r²SCAN single point with band energies (8 atoms, 147 k-points, bands at 4 k-points): 13 s on 4 vCPUs (AMD EPYC).", "Our DFT code, r²SCAN DFPT Γ-point phonons, permittivity and Born charges with their ground state (8 atoms, 5×5×5 k-mesh, 5×5×5 k-mesh for the density and further k-points of its own for the field's response): 31 s on 16 vCPUs (Intel Xeon).", "pydefect, finite-size charge corrections, 30 runs: 2 s each on 4 vCPUs (Intel Xeon), summing to 60 s.", "Its runs, timed or not, include those on the perfect crystal, and any on an element, but not those behind its hull of competing phases."]}}